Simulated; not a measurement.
{"formula": "BaMg3Pt", "space_group": "Pm-3m", "property": "relaxed structure and formation energy", "method": {"name": "r²SCAN", "program": "our DFT code", "known_error": "On alloys and other crystals with few anions or none in our tests, it missed measured formation enthalpies by 0.05 eV per atom and volumes by 1.5% on average. Its competing phases and elements may have used any of our builds. Put on one zero, their energies agreed within 0.13 meV per atom in nine of ten, but about one magnetic run in fifty ended in another state."}, "notes": ["A learned potential took the relaxation's first steps, and DFT finished it. No distortion of lower symmetry was looked for, except any that an order of spins or orbitals brings, so the crystal may be unstable against one.", "The values with spin–orbit coupling rest on a further run, with no atom moved and the spins started along c. All the others leave it out. In our tests on six compounds, our DFT code and VASP differed by 0.01 eV per atom on average in the coupling's effect on the formation energy.", "The hull is built from a list of measured and predicted phases of these elements, in the same method. Most of those were relaxed by a learned potential and then loosely by DFT, which in a few left the potential's cell as it was.", "In our tests the cohesive energies of 22 transition metals missed by 0.4 eV per atom on average, and a compound carries its elements' errors in proportion.", "The states at the Fermi level are averaged over about 0.1 eV.", "The formation energy is relative to bcc Ba, hcp Mg and fcc Pt.", "Our list of phases has no other structure of this formula, so none was compared.", "r²SCAN can give a metal moments that are too large, or that the real one lacks, and can choose the wrong order."], "structure": {"cell": {"a": 5.151}, "sites": [["Ba", "1a", 0, 0, 0], ["Mg", "3c", 0, 0.5, 0.5], ["Pt", "1b", 0.5, 0.5, 0.5]], "relaxed_in": "r²SCAN", "before_relaxation": {"source": "a calculated one from the Alexandria database", "space_group": "Pm-3m", "cell": {"a": 5.181}, "sites": [["Ba", "1a", 0, 0, 0], ["Mg", "3c", 0, 0.5, 0.5], ["Pt", "1b", 0.5, 0.5, 0.5]]}}, "values": {"formation_energy_eV_per_atom": -0.482, "energy_above_hull_meV_per_atom": 33, "cohesive_energy_eV_per_atom": 3.05, "band_gap_eV": 0.0, "states_at_fermi_level_per_eV_per_atom": 0.46, "unenhanced_sommerfeld_coefficient_mJ_per_K2_per_mol_of_atoms": 1.09, "density_g_per_cm3": 4.92, "volume_Å3_per_atom": 27.34, "magnetic_order": "ferromagnetic", "kind_of_order_is_decided_in_this_method": true, "net_moment_μB_per_formula_unit": 0.35, "formation_energy_with_spin_orbit_eV_per_atom": -0.471, "band_gap_with_spin_orbit_eV": 0.0, "dimensions_of_bonding": 3, "is_polar": false, "nearest_neighbours_Å": {"Mg–Pt": 2.58, "Ba–Mg": 3.64}, "neighbours": {"Ba": "12 Mg at 3.64 Å [cuboctahedron]", "Mg": "2 Pt at 2.58 Å (180° apart), 4 Ba at 3.64 Å and 8 Mg at 3.64 Å", "Pt": "6 Mg at 2.58 Å [octahedron]"}, "lowest_mixture_of_other_formulas": [{"formula": "BaMg2Pt", "space_group": "Cmcm", "share_of_atoms": 0.533, "formation_energy_eV_per_atom": -0.619, "structure_is_from": "OQMD"}, {"formula": "Mg3Pt", "space_group": "P6_3cm", "share_of_atoms": 0.267, "formation_energy_eV_per_atom": -0.62, "structure_is_from": "the Materials Project"}, {"formula": "BaMg2", "space_group": "P6_3/mmc", "share_of_atoms": 0.2, "formation_energy_eV_per_atom": -0.097, "structure_is_from": "the Materials Project"}], "energy_above_that_mixture_meV_per_atom": 33}, "notes_on_the_results": {"notes": ["Its states at the Fermi level have no value with spin–orbit coupling, since the ground state and the further runs with it and without it don't all have the same net moment, which may or may not be the coupling's doing."]}, "run_times": {"relaxation_and_ground_state": ["The learned potential PET-MAD, first guess at the structure, which DFT may not use (5 atoms): 10 s on 4 vCPUs (AMD EPYC).", "Our DFT code, r²SCAN single point, 9 runs: from 6 s (5 atoms, 5×5×5 k-mesh, spin-polarised) to 22 s (10 atoms, 128 k-points, spin-polarised, light settings) on 4 vCPUs (AMD EPYC), summing to 1.7 min.", "Our DFT code, r²SCAN relaxation (5 atoms, 7×7×7 k-mesh, spin-polarised, 2 steps): 11 s on 4 vCPUs (AMD EPYC).", "Our DFT code, r²SCAN single point with band energies (5 atoms, 686 k-points, bands at 78 k-points, spin-polarised): 22 s on 4 vCPUs (AMD EPYC).", "Our DFT code, r²SCAN single point with density of states (5 atoms, 128 k-points, 1,024-point k-mesh for the density of states, spin-polarised): 20 s on 4 vCPUs (AMD EPYC).", "Our DFT code, r²SCAN+SOC single point with density of states (5 atoms, 128 k-points, 1,024-point k-mesh for the density of states): 18 s on 16 vCPUs (AMD EPYC).", "Together these used 16 vCPU-minutes."]}}